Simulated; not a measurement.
{"formula": "Rb3ScU2Se6", "space_group": "C2/m", "property": "effective masses", "method": {"name": "r²SCAN+rVV10 without spin–orbit coupling or phonons, as the bare bands' conductivity masses, averaged over each edge's carriers at 300 K", "program": "The DFT code and BoltzTraP2 26.3.1", "known_error": "We have no test on magnets or on f bands, whose masses depend strongly on the functional."}, "notes": ["A carrier's mass is the harmonic mean over directions.", "The distance to the next band is the least at one k-point, among the states within 0.1 eV of the edge.", "A density-of-states mass is that of one band with both spins which would hold as many carriers.", "The moments are held in their order, which a real crystal may have lost at 300 K. Another order, even of nearly the same energy, can halve or double a heavy mass.", "Values are capped at 50 mₑ. A heavier mass is only rough, and the interpolation's noise can make it far too light.", "In reality an actinide's 5f bands are much changed by spin–orbit coupling and by correlation, which are left out, so the figures for any edge that is made of them are only a rough guide.", "Coordinates of k are in the reciprocal axes of the conventional cell.", "The remaining notes are on the crystal's structure and ground state.", "A partly filled 5f shell has several states in r²SCAN, and a calculation can end in one that is up to 0.1 eV per atom above the lowest, with another gap and another ranking of the magnetic orders.", "The ground state's moments on uranium are the spins alone, without the orbital moments that spin–orbit coupling brings. The real moments on uranium, and their order, may be quite different, or they may vanish.", "r²SCAN puts the filled 5f levels of uranium too high and the empty ones too low, so the real gap may be much wider than r²SCAN's.", "r²SCAN+rVV10 can choose the wrong magnetic order, or give one to a crystal that really has none."], "caution": "Some of these results are doubtful; see the notes after them.", "structure": {"cell": {"a": 7.309, "b": 12.651, "c": 8.27, "beta": 107.16}, "sites": [["Rb", "2a", 0, 0, 0], ["Rb", "4g", 0, 0.3297, 0], ["Sc", "2d", 0, 0.5, 0.5], ["U", "4h", 0, 0.1661, 0.5], ["Se", "4i", 0.2509, 0, 0.6986], ["Se", "8j", 0.2234, 0.3421, 0.6969]], "relaxed_in": "r²SCAN+rVV10", "starting_structure": "a calculated one from the Alexandria database"}, "values": {"electron_mass_mₑ": 0.34, "electron_masses_by_direction_mₑ": {"along b": 0.26, "along a": 0.27, "normal to the ab plane": 0.84}, "electron_density_of_states_mass_mₑ": 0.61, "effective_density_of_conduction_states_at_300_K_per_cm3": 1.2e+19, "conduction_bottom_at": "zone-boundary point k = (0, 1, 0)", "distance_to_the_next_conduction_band_of_its_spin_eV": 0.36, "distance_to_the_conduction_bottom_of_the_other_spin_eV": 0.3, "hole_mass_mₑ": 2.3, "hole_masses_by_direction_mₑ": {"along b": 1.5, "along a": 1.6, "normal to the ab plane": "over 50"}, "hole_density_of_states_mass_mₑ": 5.7, "effective_density_of_valence_states_at_300_K_per_cm3": 3.5e+20, "valence_top_at": "zone-boundary point k = (0, 1, 0)", "distance_to_the_next_valence_band_of_its_spin_eV": 0.0, "distance_to_the_valence_top_of_the_other_spin_eV": 2.11}, "ground_state": {"method": "r²SCAN+rVV10", "program": "dft", "energy_above_hull_meV_per_atom": 11, "magnetic_order": "ferromagnetic", "kind_of_order_is_decided_in_this_method": false}, "notes_on_the_results": {"notes": ["Holes, whose edge lies at the zone-boundary point k = (0, 1, 0): 1.51 mₑ along b, 1.58 along a and 59 normal to the ab plane, with a harmonic mean of 2.28. Their density-of-states mass, that of one band with both spins which would hold as many carriers as all their valleys do, is 5.74 mₑ. At the edge's own wavevector, the next band of its spin lies 0.13 eV lower. Among the states within 0.1 eV of the edge, that vertical distance falls to zero. The other spin's edge lies about 2.11 eV lower.", "The gap of these bands, 0.12 eV, is well under HSE06's, 0.90, so a light band's mass is probably too light.", "The interpolation failed our checks on a uniform k-mesh of 168 points, so these masses are from one of 432, with any finer points near the band edges.", "A check of the slopes at some points suggests that the interpolation makes the holes about 10% too heavy.", "The remaining notes are on the crystal's structure and ground state.", "The magnetic order is undecided, since an order that lay near or below parallel spins in rougher runs has no final run on this structure."]}, "run_times": {"this_property": ["r²SCAN+rVV10 single point with band energies, 10 runs (12 atoms, 120 k-points, spin-polarised): from 44 s (bands at 320 k-points) to 6.2 min (bands at 777 k-points) on 16 vCPUs, summing to 19 min.", "BoltzTraP2, band interpolation and Boltzmann transport (12 atoms, 10 bands, 597 irreducible k-points): 10 s on 4 vCPUs (Intel Xeon).", "BoltzTraP2, band interpolation and Boltzmann transport (12 atoms, 10 bands, 1,732 irreducible k-points): 27 s on 32 vCPUs (AMD EPYC).", "Together these used 5.4 vCPU-hours."]}}